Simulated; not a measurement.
{"formula": "Li4SrP2", "space_group": "R-3m", "property": "spin–orbit splittings at the band edges", "method": {"name": "r²SCAN with spin–orbit coupling", "program": "dft", "known_error": "In our tests on 11 semiconductors with no atom heavier than tellurium, r²SCAN's split-off energies were typically 5% under the measured ones (in Carrier and Wei, arXiv:cond-mat/0403409), while its gaps are usually too narrow, and its spin splittings have had only one test against measurement (Sakano et al., arXiv:1205.3005)."}, "notes": ["The bands, and so the gap, were made self-consistent with spin–orbit coupling, with no atom moved.", "The crystal has an inversion, which with time reversal keeps every level twofold, so no band's spins are split.", "Coordinates of k are in the reciprocal axes of the conventional cell.", "The remaining notes are on the crystal's structure and ground state.", "The gap in r²SCAN is typically 20 to 30% too narrow, by our tests."], "structure": {"cell": {"a": 4.284, "c": 23.526}, "sites": [["Li", "6c", 0, 0, 0.1377], ["Li", "6c", 0, 0, 0.4298], ["Sr", "3a", 0, 0, 0], ["P", "6c", 0, 0, 0.2458]], "relaxed_in": "r²SCAN", "starting_structure": "a calculated one from the Materials Project"}, "values": {"r²SCAN_gap_without_the_coupling_eV": 1.38, "r²SCAN_gap_with_the_coupling_eV": 1.37, "valence_top_at": "Γ", "conduction_bottom_at": "zone-boundary point k = (0, 0.5, 1)", "valence_spin_splitting_meV": 0, "valence_spin_splitting_coefficient_α_eV_Å": 0, "conduction_spin_splitting_meV": 0, "conduction_spin_splitting_coefficient_α_eV_Å": 0}, "ground_state": {"method": "r²SCAN", "program": "dft", "energy_above_hull_meV_per_atom": 0, "magnetic_order": "none"}, "notes_on_the_results": {"notes": ["Without the coupling, the valence edge at Γ has three levels within 291 meV. With it, the second pair of levels there lies 33 meV lower than the first, and the third 312 meV lower. The closest fit to one threefold level has a split-off energy of 54 meV. That doesn't count as a value, since unrelated levels can fit an energy so far under their spread by chance.", "Without the coupling, the conduction edge isn't a threefold level that lies clear of the other bands, so it gets no split-off energy."]}, "run_times": {"this_property": ["r²SCAN+SOC single point with band energies (7 atoms, 81 k-points, with a search for the band edges over many further k-points): 6 s on 16 vCPUs (AMD EPYC)."]}}